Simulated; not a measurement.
{"material": "amorphous Sn₅₈Zn₂₇W₁₅ oxide", "nominal_atomic_percent": {"O": 65.28, "Sn": 20.14, "W": 5.21, "Zn": 9.38}, "how_its_cells_were_made": "The learned potential PET-MAD-S 1.6 cooled 6 melts of about 99 atoms (starting temperature 3200 to 3400 K) at 70 to 76 K/ps, with its pressure corrected to DFT's, to 45% of their starting temperature, and then to 300 K in a few ps. VASP, in r²SCAN+rVV10 without spin, then relaxed each glass's atoms and volume at 0 K. Springs kept the hot anions from pairing. So fast a quench leaves more disorder than a real glass has, and the composition may really crystallise or unmix.", "cell": "Number 6 of 6. One cell's values scatter about the glass's.", "atoms_in_the_cell": {"O": 64, "Sn": 20, "W": 5, "Zn": 9}, "structure": {"method": "A learned potential's quench, last relaxed in r²SCAN+rVV10 by our DFT code.", "cubic_cell_side_angstrom": 10.796, "positions_angstrom": {"O": [[3.5, 9.25, 4.86], [0.5, 5.2, 5.8], [7.95, 9.43, 4.32], [10.69, 8.71, 8.42], [10.31, 4.69, 0.84], [2.27, 6.8, 3.8], [4.11, 7.77, 9.79], [6.71, 8.56, 9.65], [7.24, 1.79, 3.97], [1.11, 2.45, 5.28], [0.06, 8.26, 3.05], [4.51, 10.49, 0.19], [5.7, 4.96, 10.63], [3.97, 1.22, 5.7], [7.65, 8.09, 6.95], [10.48, 5.41, 3.28], [5.96, 5.94, 8.04], [8.3, 6.08, 10.71], [2.97, 1.72, 2.32], [5.22, 0.02, 8.4], [3.82, 6.49, 5.99], [9.42, 9.24, 0.6], [5.94, 7.11, 1.42], [2.53, 0.82, 8.89], [1.85, 8.98, 10.32], [3.58, 4.77, 1.51], [7.08, 9.53, 1.83], [1.53, 0.21, 6.44], [1.71, 6.74, 0.94], [1.75, 3.24, 0.27], [5.08, 10.6, 2.95], [3.11, 4.09, 6.08], [5.06, 8.66, 6.97], [1.9, 4.16, 3.39], [1.25, 3.03, 8.0], [8.2, 10.56, 8.94], [9.32, 3.71, 4.88], [9.55, 7.13, 5.57], [1.27, 8.22, 5.95], [7.42, 5.64, 5.33], [10.69, 2.52, 2.78], [10.7, 0.43, 8.59], [7.12, 1.08, 0.51], [7.48, 4.48, 2.51], [1.94, 10.26, 2.84], [6.91, 2.19, 8.46], [9.84, 2.78, 9.66], [9.57, 0.2, 3.22], [0.63, 0.61, 0.4], [9.86, 9.95, 6.04], [8.31, 7.27, 2.93], [2.61, 8.96, 7.79], [0.54, 5.95, 9.08], [5.92, 3.53, 6.09], [5.74, 7.9, 4.08], [5.13, 5.14, 3.74], [5.26, 2.91, 2.09], [3.83, 8.51, 2.07], [9.13, 1.72, 6.42], [3.05, 5.52, 8.53], [4.23, 2.72, 7.96], [4.26, 2.36, 10.56], [6.83, 0.16, 6.28], [8.91, 4.6, 7.98]], "Sn": [[2.54, 2.0, 6.89], [6.79, 9.55, 7.85], [5.65, 4.98, 1.8], [8.91, 5.68, 1.88], [3.31, 5.2, 4.41], [9.09, 9.14, 2.61], [6.35, 1.24, 2.3], [0.02, 9.8, 10.12], [9.18, 5.23, 6.2], [2.27, 6.88, 9.86], [9.71, 4.95, 9.75], [0.98, 1.93, 9.67], [0.41, 6.94, 4.51], [5.99, 6.74, 9.86], [7.59, 7.6, 5.06], [3.58, 9.88, 9.37], [5.66, 1.7, 6.87], [8.47, 0.49, 5.0], [4.64, 4.66, 7.42], [8.82, 1.6, 8.34]], "W": [[5.55, 8.61, 2.46], [3.52, 8.27, 6.28], [0.51, 9.63, 6.94], [3.38, 2.98, 1.12], [0.23, 3.52, 4.18]], "Zn": [[5.78, 1.37, 9.9], [7.59, 9.97, 10.75], [0.5, 0.69, 2.39], [6.84, 3.95, 4.43], [3.23, 10.61, 1.5], [1.23, 5.09, 1.71], [1.46, 4.94, 7.54], [3.35, 0.27, 4.11], [1.89, 8.23, 2.27]]}}, "density": {"method": "The volume that VASP's r²SCAN+rVV10 gave after the learned potential's quench.", "known_error": "It was 4% from the measured density (root mean square) in 45 oxide glasses and dense films.", "g_per_cm3": 6.47}, "thermal_conductivity": {"method": "Calculated by the harmonic theory of Allen and Feldman, in r²SCAN+rVV10 without spin, by our plane-wave PAW DFT code. That relaxed the cell's atoms again at its volume, to 0.003 eV/Å, and found its force constants by perturbation theory, at 500 eV and Γ. They were interpolated to 4×4×4 wavevectors, with the long-ranged forces of the Born charges. A mode's diffusivity sums its couplings to the others by the heat flux, and we gave that sum's delta function a Gaussian's standard deviation of 1.1 meV, which is four spacings of the lower half of the modes. The modes have Bose–Einstein statistics, and the structure is frozen at every temperature. Anharmonicity, the long free paths of sound waves, any electrons' heat and a film's interfaces are left out.", "known_error": "It usually reads low, and it failed its check on films. For about 55 bulk oxide glasses at room temperature, it gave a median 0.8 of the measured value, and 0.65 to 1.1 for eight in ten. About a quarter of those were measured as diffusivities, which we multiplied by our own heat capacities. For 19 oxide and nitride films the median was 0.8 too, but that range was 0.5 to 1.6, and it predicted the changes between one laboratory's films no better than assuming none. In–Zn and In–Ga–Zn oxides read 0.45 to 0.75, and no oxide of Hf or Zr could be checked. Other temperatures are nearly unchecked, and the cold values can be much lower still, as Si₃N₄'s was at 100 K.", "at_300_k_w_per_m_k": 0.689, "along_x_y_and_z_at_300_k_w_per_m_k": [0.691, 0.663, 0.714], "by_temperature_w_per_m_k": {"100 K": 0.393, "150 K": 0.512, "200 K": 0.593, "250 K": 0.65, "300 K": 0.689, "400 K": 0.739, "500 K": 0.766, "600 K": 0.783}}, "dielectric_response": {"method": "Perturbation theory in r²SCAN+rVV10 by our DFT code, on a shifted 2×2×2 mesh, with the ions' part from the harmonic modes at Γ. One soft mode can dominate that part in a cell.", "known_error": "These weren't themselves checked against measurements. In 356 oxide cells both constants were a median 2% above those of a method in VASP, whose static constant erred by about 25% against measured oxides. That one was 1.6 to 1.8 times too high for five of nine films with much La or Zr, and only 0.4 to 0.6 of the four highest measured constants, those of Nb₂O₅, SrTa₂O₆, LaLuO₃ and a bismuth borate.", "electronic_dielectric_constant": 4.2, "static_dielectric_constant": 14.7, "mean_born_charges_e": {"O": -2.01, "Sn": 4.1, "W": 5.17, "Zn": 2.33}}, "run_times": ["r²SCAN+rVV10 relaxation, perturbation theory with a field and Allen–Feldman sums in our DFT code (98 atoms): 588 s on 16 vCPUs (AMD EPYC)."]}